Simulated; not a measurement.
{"material": "amorphous Si₅₆Mg₃₉Ti₅ oxide", "family": "silicate glasses and oxynitrides", "design": {"base": "Si", "second": "Ti", "second_percent": 5, "third": "Mg", "third_percent": 39, "fourth": null, "fourth_percent": 0, "nitrogen": 0}, "nominal_atomic_percent": {"Mg": 14.94, "O": 61.69, "Si": 21.46, "Ti": 1.92}, "method": "One cell of this glass, which learned potentials quenched from the melt and DFT then relaxed. One cell's values scatter about the glass's. Springs kept the hot anions from pairing. So fast a quench leaves more disorder than a real glass has, and the composition may really crystallise or unmix. VASP then calculated the cells in r²SCAN+rVV10 at one k-point, without spin. A cell counts as relaxed if no force is over 0.15 eV/Å. A learned potential proposes how the ions follow a strain or a field, and directions in which it slides are pinned. That can leave one cell's modulus a fifth too high. The moduli are Voigt's averages, an upper bound. Neighbours are counted within 1.32 times the cation's usual distance to its three nearest anions, and their means are over the cations. The mean bond length averages each kind of bond's median. The formation energy is from the elements' crystals and molecules, whose runs had their own cutoff and k-meshes, with no correction. The electrons' responses are plain r²SCAN's. The spectrum is of independent electrons on a finer mesh, with the empty bands raised by HSE06's shift. Tauc's line is fitted where α is 30,000 to 200,000 per cm, and no gap is given where it ends well below the cells' lowest transitions. The index is at 633 nm, from ε∞ in a finite field, with that spectrum's dispersion.", "check_against_measurements": {"summary": "Against measurements on dense films and bulk glasses of oxides and oxynitrides, this method's mean error, and its root-mean-square error in a change, were: density 1% low and 5% (45 cases); Young's modulus 18% low and 21% (29 cases); index 1% high and 3% (34 cases); dielectric constant κ 3% low and 37% (76 cases); Tauc gap 13% low and 23% (31 cases, and 1 with no value). Over amorphous materials of all sorts, they were 1% high and 2% for 50 bond lengths, and 1% high and 13% for 53 coordination numbers. No formation energy or thermal conductivity was compared.", "properties": {"density": {"bar": "met", "least_change_taken_as_resolved": "12%"}, "Young's modulus": {"bar": "missed, with an error in a change of 21% (23% among films), against a bar of 11% and 64% for predicting no change", "least_change_taken_as_resolved": "26%"}, "refractive index": {"bar": "missed, with an error in a change of 4.1% among films, against a bar of 3.5% and 19% for predicting no change", "least_change_taken_as_resolved": "7%"}, "dielectric constant κ": {"bar": "missed, with an error in a change of 37% (45% among films), against a bar of 15% and 90% for predicting no change", "least_change_taken_as_resolved": "57%"}, "Tauc gap": {"bar": "missed, with an error in a change of 23%, against a bar of 9% and 39% for predicting no change", "least_change_taken_as_resolved": "26%"}, "mean bond length": {"bar": "missed, with an error in a change of 2.7% among films, against a bar of 2% and 22% for predicting no change", "least_change_taken_as_resolved": "4%"}, "mean coordination number": {"bar": "missed, with an error in a change of 13% (15% among films), against a bar of 10% and 69% for predicting no change", "least_change_taken_as_resolved": "17%"}}}, "atoms_in_the_cell": {"Mg": 15, "O": 61, "Si": 21, "Ti": 2}, "density_g_per_cm3": 2.769, "youngs_modulus_gpa": 97.06, "mean_coordination": 4.421, "mean_bond_length_angstrom": 1.827, "formation_energy_ev_per_atom": -2.999, "bulk_modulus_gpa": 73.976, "shear_modulus_gpa": 37.875, "failures": [], "structure_from_the_learned_potential": {"cubic_cell_side_angstrom": 10.695, "positions_angstrom": {"Mg": [[8.911, 6.465, 2.299], [6.499, 1.479, 9.041], [9.973, 4.902, 6.689], [7.643, 8.631, 9.978], [0.743, 6.551, 4.874], [4.068, 0.124, 2.892], [2.372, 6.448, 1.78], [7.828, 5.161, 10.089], [3.252, 1.819, 8.666], [0.553, 1.496, 2.445], [0.015, 1.422, 7.52], [7.475, 3.644, 7.014], [1.076, 0.085, 5.428], [9.143, 9.154, 7.368], [6.125, 7.381, 1.703]], "O": [[3.801, 10.425, 8.485], [4.834, 1.795, 10.106], [7.432, 6.616, 5.763], [3.743, 2.211, 6.833], [2.152, 6.026, 8.194], [2.858, 4.718, 2.361], [7.835, 7.92, 8.097], [8.34, 1.509, 5.108], [2.261, 9.679, 10.355], [7.951, 5.028, 1.376], [1.96, 2.546, 3.679], [4.392, 8.906, 4.12], [1.526, 0.662, 8.462], [7.901, 10.425, 3.083], [4.726, 8.14, 9.034], [6.459, 6.657, 10.377], [5.747, 0.698, 1.742], [0.153, 7.129, 9.499], [2.694, 9.935, 5.792], [3.772, 2.143, 1.956], [6.117, 5.043, 3.193], [10.663, 5.864, 1.343], [1.672, 8.657, 8.026], [5.226, 9.364, 6.645], [2.262, 10.445, 2.199], [10.065, 10.551, 6.442], [5.894, 4.138, 5.815], [4.471, 6.26, 4.729], [5.855, 6.143, 7.844], [9.945, 4.319, 10.107], [0.98, 8.157, 1.189], [9.329, 9.746, 9.4], [8.639, 4.084, 5.457], [1.784, 5.282, 0.001], [8.269, 5.336, 7.935], [9.893, 1.595, 9.648], [6.699, 9.113, 1.0], [4.294, 3.495, 4.177], [4.767, 0.605, 4.764], [6.395, 1.982, 7.17], [7.742, 2.991, 3.105], [4.145, 5.591, 9.775], [9.015, 7.626, 0.615], [2.199, 7.218, 3.768], [2.495, 3.488, 9.029], [4.212, 7.249, 2.171], [9.635, 6.782, 4.133], [7.399, 7.419, 3.207], [10.241, 2.857, 3.798], [8.156, 0.557, 0.57], [0.083, 6.879, 6.833], [0.939, 1.993, 5.922], [8.478, 8.889, 5.332], [7.716, 3.145, 9.42], [0.834, 4.62, 5.323], [0.065, 10.687, 0.857], [9.777, 3.166, 7.72], [6.438, 10.187, 8.942], [0.631, 3.056, 1.248], [10.608, 0.102, 3.802], [5.999, 3.326, 1.181]], "Si": [[10.537, 7.274, 0.368], [5.261, 6.633, 9.269], [5.153, 9.523, 8.272], [2.242, 9.978, 8.762], [1.027, 7.174, 8.109], [3.805, 7.4, 3.742], [7.364, 6.573, 7.374], [6.98, 4.084, 2.215], [8.716, 2.906, 4.402], [4.229, 9.894, 5.463], [5.228, 4.847, 4.539], [7.173, 10.479, 1.67], [1.444, 9.758, 1.03], [9.539, 0.222, 10.452], [0.857, 3.109, 4.809], [8.208, 7.461, 4.596], [5.085, 2.024, 0.96], [2.689, 4.99, 9.34], [9.322, 3.062, 9.248], [3.191, 3.337, 2.957], [0.462, 4.436, 0.557]], "Ti": [[5.112, 2.242, 5.896], [9.039, 10.581, 4.62]]}}, "structure_relaxed_by_dft": {"cubic_cell_side_angstrom": 10.67, "positions_angstrom": {"Mg": [[8.89, 6.457, 2.302], [6.486, 1.479, 9.023], [9.945, 4.909, 6.659], [7.63, 8.602, 9.961], [0.744, 6.538, 4.857], [4.064, 0.124, 2.891], [2.369, 6.437, 1.769], [7.821, 5.157, 10.058], [3.242, 1.814, 8.64], [0.558, 1.474, 2.442], [0.015, 1.418, 7.505], [7.476, 3.614, 6.991], [1.075, 0.071, 5.419], [9.068, 9.169, 7.367], [6.108, 7.368, 1.681]], "O": [[3.804, 10.409, 8.452], [4.815, 1.794, 10.069], [7.392, 6.598, 5.741], [3.731, 2.222, 6.81], [2.154, 6.01, 8.175], [2.839, 4.712, 2.366], [7.795, 7.902, 8.079], [8.311, 1.515, 5.116], [2.275, 9.658, 10.333], [7.942, 5.021, 1.365], [1.962, 2.525, 3.674], [4.387, 8.889, 4.101], [1.521, 0.663, 8.448], [7.874, 10.407, 3.086], [4.709, 8.12, 9.019], [6.453, 6.643, 10.353], [5.732, 0.705, 1.737], [0.149, 7.108, 9.473], [2.703, 9.913, 5.795], [3.755, 2.139, 1.945], [6.121, 5.021, 3.199], [10.633, 5.847, 1.349], [1.675, 8.633, 8.002], [5.235, 9.329, 6.626], [2.257, 10.426, 2.209], [10.034, 10.53, 6.435], [5.889, 4.124, 5.818], [4.462, 6.248, 4.724], [5.827, 6.118, 7.823], [9.923, 4.316, 10.074], [0.989, 8.131, 1.184], [9.302, 9.722, 9.379], [8.613, 4.093, 5.423], [1.776, 5.275, 0.008], [8.249, 5.322, 7.91], [9.874, 1.594, 9.616], [6.681, 9.098, 0.99], [4.291, 3.486, 4.17], [4.767, 0.607, 4.754], [6.388, 1.959, 7.149], [7.735, 2.964, 3.075], [4.137, 5.567, 9.767], [8.991, 7.618, 0.618], [2.192, 7.206, 3.751], [2.469, 3.471, 9.016], [4.206, 7.228, 2.153], [9.609, 6.781, 4.13], [7.368, 7.411, 3.192], [10.224, 2.837, 3.793], [8.143, 0.576, 0.58], [0.081, 6.851, 6.811], [0.946, 1.978, 5.919], [8.439, 8.874, 5.339], [7.689, 3.138, 9.394], [0.835, 4.611, 5.306], [0.069, 10.655, 0.855], [9.735, 3.161, 7.682], [6.442, 10.168, 8.92], [0.615, 3.034, 1.25], [10.577, 0.093, 3.8], [5.978, 3.327, 1.168]], "Si": [[10.512, 7.255, 0.367], [5.246, 6.612, 9.254], [5.153, 9.497, 8.255], [2.246, 9.954, 8.736], [1.024, 7.154, 8.086], [3.799, 7.383, 3.725], [7.334, 6.553, 7.351], [6.971, 4.071, 2.201], [8.696, 2.899, 4.382], [4.236, 9.866, 5.45], [5.224, 4.836, 4.541], [7.156, 10.461, 1.668], [1.451, 9.732, 1.032], [9.518, 0.227, 10.429], [0.866, 3.093, 4.805], [8.173, 7.451, 4.585], [5.065, 2.022, 0.951], [2.682, 4.975, 9.324], [9.297, 3.058, 9.219], [3.183, 3.327, 2.952], [0.457, 4.421, 0.563]], "Ti": [[5.111, 2.236, 5.881], [9.009, 10.558, 4.622]]}}, "run_times": ["melt and quench on the learned potential PET-MAD-S 1.6 (with VASP's single points, to correct its pressure), 6 runs (99 to 102 atoms): 2,831 to 6,957 s each on 4 vCPUs (AMD EPYC, Intel Xeon).", "r²SCAN+rVV10 relaxation in VASP, 6 runs (99 to 102 atoms): 307 to 803 s each on 16 vCPUs (AMD EPYC).", "r²SCAN response to a field in VASP, 4 runs (99 to 102 atoms): 865 to 1,199 s each on 16 vCPUs (AMD EPYC).", "r²SCAN+rVV10 force constants in VASP, 4 runs (99 to 102 atoms): 607 to 710 s each on 16 vCPUs (AMD EPYC).", "r²SCAN+rVV10 elastic constants in VASP, 6 runs (99 to 102 atoms): 629 to 2,179 s each on 16 vCPUs (AMD EPYC, Intel Xeon).", "HSE06 levels in VASP, 4 runs (99 to 102 atoms): 164 to 192 s each on 16 vCPUs (AMD EPYC, Intel Xeon).", "r²SCAN optical spectrum in VASP, 4 runs (99 to 102 atoms): 364 to 1,126 s each on 16 vCPUs (AMD EPYC, Intel Xeon).", "r²SCAN response to a field in VASP (again, by damped steps, as the Born charges had missed their sum rule) (102 atoms): 2,172 s on 16 vCPUs (AMD EPYC)."]}